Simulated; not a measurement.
{"formula": "La5Pd5Pt2", "space_group": "C2/m", "property": "electric field gradients and quadrupole couplings", "method": {"name": "r²SCAN", "program": "our DFT code", "known_error": "These runs use's own PAW data, which differ from the ground state's."}, "notes": ["The gradients are for atoms at rest. Vzz is the tensor's principal value of largest size. A coupling is the size of eQVzz/h, for the isotope's tabulated quadrupole moment Q (Stone, IAEA, INDC(NDS)-0833, 2021). A site's number counts its element's sites in the structure's order.", "Spin–orbit coupling is left out, which can move the gradients at and beside Pt. In our tests it moved some heavy elements' by next to nothing, and Bi's in Bi₂Se₃ by over half.", "We haven't compared a gradient at Pt with measurement, so the known error doesn't cover it."], "caution": "Some of these results are doubtful; see the notes after them.", "structure": {"cell": {"a": 15.846, "b": 4.143, "c": 11.437, "beta": 129.81}, "sites": [["La", "2a", 0, 0, 0], ["La", "4i", 0.1032, 0, 0.4148], ["La", "4i", 0.2047, 0, 0.8246], ["Pd", "2d", 0, 0.5, 0.5], ["Pd", "4i", 0.2758, 0, 0.3378], ["Pd", "4i", 0.4193, 0, 0.1455], ["Pt", "4i", 0.3665, 0, 0.7472]], "relaxed_in": "r²SCAN", "starting_structure": "a calculated one from the Alexandria database"}, "values": {"sites": {"La1": {"Vzz_1e21_V_per_m2": 9.21, "asymmetry": 0.16, "isotope": "139La", "quadrupole_coupling_size_MHz": 45.9, "highest_NQR_line_MHz": 9.8}, "La2": {"Vzz_1e21_V_per_m2": 7.71, "asymmetry": 0.1, "isotope": "139La", "quadrupole_coupling_size_MHz": 38.4, "highest_NQR_line_MHz": 8.23}, "La3": {"Vzz_1e21_V_per_m2": -4.31, "asymmetry": 0.67, "isotope": "139La", "quadrupole_coupling_size_MHz": 21.5, "highest_NQR_line_MHz": 4.38}, "Pd1": {"Vzz_1e21_V_per_m2": -13.3, "asymmetry": 0.29, "isotope": "105Pd", "quadrupole_coupling_size_MHz": 212, "highest_NQR_line_MHz": 62.4}, "Pd2": {"Vzz_1e21_V_per_m2": 13.9, "asymmetry": 0.97, "isotope": "105Pd", "quadrupole_coupling_size_MHz": 222, "highest_NQR_line_MHz": 59.1}, "Pd3": {"Vzz_1e21_V_per_m2": -5.32, "asymmetry": 0.67, "isotope": "105Pd", "quadrupole_coupling_size_MHz": 85.0, "highest_NQR_line_MHz": 23.7}, "Pt": {"Vzz_1e21_V_per_m2": 28.3, "asymmetry": 0.56, "Vzz_axis": "at 90° to its shortest bond (to Pd)"}}}, "ground_state": {"method": "r²SCAN", "program": "our DFT code", "energy_above_hull_meV_per_atom": 78, "magnetic_order": "none"}, "notes_on_the_results": {"notes": ["By Löwdin's projections in our DFT code, Pt's d orbitals hold 9.06 electrons, and dxy + dx²−y² − (dxz + dyz)/2 − dz² is −0.01, with z along the axis of Vzz. These counts move charge from anions to cations, so they compare only between sites with like neighbours, and to about 0.03 electron. A positive imbalance makes Vzz more positive, but uneven p orbitals, which aren't counted, often outweigh it.", "The gradient at Pd1, Pd2, Pd3 and Pt is what is left of large parts that cancel. In our repeats of gradients over 0.3 × 10²¹ V/m² that passed our other checks, our DFT code's and VASP's sizes differed by over a quarter at 3 of 36 sites of Pd.", "At La1, La2, La3, Pd1, Pd2 and Pd3, a coarser mesh of k-points may change the gradient by up to a quarter, or by 0.04 × 10²¹ V/m² where it is small.", "Where the asymmetry is near 1, Vzz's sign and axis say little."]}, "run_times": {"this_property": ["Our DFT code, r²SCAN single point with electric field gradients (12 atoms, 756 k-points): 1.7 min on 16 vCPUs (Intel Xeon).", "Our DFT code, r²SCAN single point with electric field gradients on a coarser k-mesh as a check (12 atoms, 320 k-points): 2.2 min on 4 vCPUs (Intel Xeon).", "Our DFT code, r²SCAN single point (12 atoms, 320 k-points): 38 s on 16 vCPUs (Intel Xeon).", "Together these used 46 vCPU-minutes."]}}